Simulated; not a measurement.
{"formula": "YbCuGe", "space_group": "P6_3/mmc", "property": "magnetic moments under pressure", "method": {"name": "r²SCAN, from cells of slightly less and more volume with the shape and atoms relaxed, at 0 K", "program": "dft", "known_error": "In our tests of r²SCAN on three strongly magnetic metals, the net moment's fall with pressure was within 12% of the measured one in two of them, but three times too small in YFe₂, and in 29 crystals whose d ln m/d ln V was 1 or more, another meta-GGA found no magnetic order in half, and typically differed by a factor of two in the rest."}, "notes": ["The values leave out spin–orbit coupling.", "The remaining notes are on the crystal's structure and ground state.", "A real form can lie above another if it is made at high pressure or temperature. DFT can also misrank two forms, as r²SCAN puts rutile above anatase, and hcp Co above bcc.", "r²SCAN binds trivalent Yb too weakly, by about 0.6 eV for each Yb atom beyond its usual error, and divalent YbCl₂ by 0.4, in our tests against measurement. It also puts Yb's filled 4f levels too high, which narrows the gap of a compound of divalent Yb or closes it."], "caution": "The crystal's structure or ground state is in some doubt; see the notes after the results.", "structure": {"cell": {"a": 4.167, "c": 7.626}, "sites": [["Yb", "2a", 0, 0, 0], ["Cu", "2c", "1/3", "2/3", 0.25], ["Ge", "2d", "1/3", "2/3", 0.75]], "relaxed_in": "r²SCAN", "starting_structure": "a measured one from the Crystallography Open Database"}, "values": {"log_moment_slope_with_log_volume": -0.97, "hydrostatic_bulk_modulus_GPa": 60.0}, "ground_state": {"method": "r²SCAN", "program": "dft", "energy_above_hull_meV_per_atom": 16, "magnetic_order": "antiferromagnetic", "kind_of_order_is_decided_in_this_method": false}, "notes_on_the_results": {"notes": ["With 2% less and more volume (steps of 0.02 in ln V), and the shape and atoms relaxed, in the same magnetic order, the pressure changes by +1.19 and −1.21 GPa, which is a bulk modulus of 60.0 GPa. Each 1% of volume changes a by 0.01% and c by 0.98%.", "The integral of the spin density's size, which is 0.13 μB per atom, changes by +1.62% when squeezed and by −2.26% when stretched, so d ln m/d ln V is −0.97.", "The remaining notes are on the crystal's structure and ground state.", "Its volume ends 6% larger than in the measured structure from which it began, which is beyond the usual error.", "The crystal's relaxation began in space group P6_3mc with 6 atoms in the primitive cell, and ended within 0.03 Å of the higher symmetry of space group P6_3/mmc.", "The crystal lies 16 meV per atom above another structure of this formula, one from Alexandria in space group Pnma.", "The magnetic order is undecided, since the lowest states are too close to rank with confidence. DFT often gives a metal weak moments that the real one lacks, so this one's may not be real.", "Spin–orbit coupling takes the ground state's density of states at the Fermi level from 1.58 to 2.43 per eV per atom. So large a change may come from a sharp peak, and is then unreliable.", "Spin–orbit coupling takes the ground state's largest spin moment from 0.37 to 0.23 μB."]}, "run_times": {"this_property": ["r²SCAN relaxation in a fixed cell, 8 runs (12 atoms, 400 k-points, spin-polarised): from 93 s (1 step) to 3.5 min (4 steps) on 16 vCPUs (AMD EPYC), summing to 19 min."]}}